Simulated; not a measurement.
{"formula": "Rh4GaSi3", "space_group": "R3", "property": "orbital make-up of the electronic states", "method": {"name": "r²SCAN, with Löwdin's projections of the states", "program": "our DFT code", "known_error": "In our tests on 61 crystals, our DFT code and VASP agreed within 0.05 eV on a centre and 1 point on a share nine times in ten, but another choice of orbitals often changes a share by 10 to 60% of itself, and typically moves a centre by 0.1 eV, or by 0.3 for an early metal's d and 0.7 for a metal's p."}, "notes": ["Our DFT code projects the states on free atoms' orbitals, made orthogonal by Löwdin's method, and our own script averages over energy, so counts and shares are approximate.", "A shell's centre is the mean energy of the middle 80% of its filled states, over all its element's atoms, and its marks are the means around their 10% and 90% points. Its count includes its share of the bonds, so a formally empty shell has one too.", "Energies are from the Fermi level, and states are counted down to −12 eV, or −17 for Ga 4s, Ga 4p and Si 3p. A shell may have gaps between its marks, so its centre is a mean and needn't be a level. Weight in a distant band can pull a mark far out, and the centre too.", "Densities of states are of both spins, and are converged to about 5%, except beside narrow peaks and in dips. Those at the Fermi level are averaged over about 0.1 eV, so beside a steep edge they take in its tail.", "The rest of the states lies in shells that aren't named, such as most elements' outer s, or in no orbital, as between the atoms. Most metals' empty p shells aren't projected on, so their neighbours' counts and shares take in part of that weight."], "values": {"filled_shells": {"Rh 4d": {"electrons_per_atom": 8.4, "centre_eV": -3.25, "lower_mark_eV": -6.1, "upper_mark_eV": -1.0}, "Ga 4s": {"electrons_per_atom": 1.1, "centre_eV": -7.63, "lower_mark_eV": -10.5, "upper_mark_eV": -2.9}, "Ga 4p": {"electrons_per_atom": 2.1, "centre_eV": -4.66, "lower_mark_eV": -9.8, "upper_mark_eV": -1.2}, "Si 3p": {"electrons_per_atom": 2.6, "centre_eV": -4.81, "lower_mark_eV": -8.6, "upper_mark_eV": -1.5}}, "states_at_the_fermi_level_per_eV_per_atom": 0.58, "mean_states_per_eV_per_atom_in_ranges_from_the_fermi_level": {"−1.5 to 0 eV": 0.57, "−0.3 to 0 eV": 0.64, "0 to 0.3 eV": 0.39, "0 to 1.5 eV": 0.24}, "shares_at_the_fermi_level_percent": {"Rh 4d": 66, "Si 3p": 19, "Ga 4p": 6, "Ga 4s": 1, "the rest": 9}, "states_at_the_fermi_level_per_eV_per_atom_of_its_element": {"Rh 4d": 0.76, "Ga 4s": 0.048, "Ga 4p": 0.26, "Si 3p": 0.29}}, "structure": {"cell": {"a": 6.651, "c": 8.276}, "sites": [["Rh", "3a", 0, 0, 0], ["Rh", "9b", 0.0158, 0.7556, 0.4687], ["Ga", "3a", 0, 0, 0.6952], ["Si", "9b", 0.1049, 0.3916, 0.9063]], "relaxed_in": "r²SCAN", "starting_structure": "a calculated one, made by putting other elements into a structure from the Materials Project or the Crystallography Open Database and relaxing it with the learned potential PET-OMat"}, "ground_state": {"method": "r²SCAN", "program": "our DFT code", "energy_above_hull_meV_per_atom": 43, "magnetic_order": "none"}, "notes_on_the_results": {"notes": ["Within 1.5 eV of the Fermi level the density of states, per eV and atom and averaged over about 0.1 eV, is highest (0.82) at −1.40 eV. Within 1.5 eV of the Fermi level it is lowest (0.060) at +0.50 eV."]}, "run_times": {"this_property": ["Our DFT code, r²SCAN single point with density of states (8 atoms, 8×8×8 k-mesh, 14×14×14 k-mesh for the density of states): 33 s on 16 vCPUs (AMD EPYC)."]}}